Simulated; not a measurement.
{"formula": "Ag2GaAl", "space_group": "R3m", "property": "relaxed structure and formation energy", "method": {"name": "r²SCAN", "program": "dft", "known_error": "On alloys and other crystals with few anions or none in our tests, it missed measured formation enthalpies by 0.05 eV per atom and volumes by 1.5% on average. Its competing phases and elements may have used any of our builds. Put on one zero, their energies agreed within 0.13 meV per atom in nine of ten, but about one magnetic run in fifty ended in another state."}, "notes": ["The hull is built from a list of measured and predicted phases of these elements, in the same method. Most of those were relaxed by a learned potential and then loosely by DFT, which in a few left the potential's cell as it was.", "In our tests the cohesive energies of 22 transition metals missed by 0.4 eV per atom on average, and a compound carries its elements' errors in proportion.", "The states at the Fermi level are averaged over about 0.1 eV.", "A label such as Ag1 counts that element's sites, in the structure's order.", "The formation energy is relative to fcc Ag, α-Ga and fcc Al."], "values": {"formation_energy_eV_per_atom": 0.014, "energy_above_hull_meV_per_atom": 57, "cohesive_energy_eV_per_atom": 3.03, "band_gap_eV": 0.0, "states_at_fermi_level_per_eV_per_atom": 0.29, "unenhanced_sommerfeld_coefficient_mJ_per_K2_per_mol_of_atoms": 0.68, "density_g_per_cm3": 7.75, "volume_Å3_per_atom": 16.73, "magnetic_order": "none", "dimensions_of_bonding": 3, "is_polar": true, "nearest_neighbours_Å": {"Ag–Al": 2.76, "Ag–Ga": 2.85}, "neighbours": {"Ag1": "3 Al at 2.76 Å, 3 Ga at 2.85 Å and 6 Ag at 2.94 Å [cuboctahedron]", "Ag2": "3 Al at 2.76 Å, 3 Ga at 2.85 Å and 6 Ag at 2.94 Å [anticuboctahedron]", "Ga": "6 Ag at 2.85 Å and 6 Ga at 2.94 Å [cuboctahedron]", "Al": "6 Ag at 2.76 Å and 6 Al at 2.94 Å [anticuboctahedron]"}, "lowest_mixture_of_other_formulas": [{"formula": "Ag3Al", "space_group": "R3", "share_of_atoms": 0.5, "formation_energy_eV_per_atom": -0.064, "structure_is_from": "the Materials Project"}, {"formula": "AgAl", "space_group": "Pmmn", "share_of_atoms": 0.25, "formation_energy_eV_per_atom": -0.043, "structure_is_from": "Alexandria"}, {"formula": "Ga", "share_of_atoms": 0.25}], "energy_above_that_mixture_meV_per_atom": 57}, "structure": {"cell": {"a": 2.945, "c": 26.734}, "sites": [["Ag", "3a", 0, 0, 0], ["Ag", "3a", 0, 0, 0.1624], ["Ga", "3a", 0, 0, 0.5812], ["Al", "3a", 0, 0, 0.4145]], "relaxed_in": "r²SCAN", "before_relaxation": {"source": "a calculated one from the Alexandria database", "space_group": "Cm", "cell": {"a": 5.317, "b": 2.92, "c": 9.101, "beta": 100.43}, "sites": [["Ag", "2a", 0, 0, 0], ["Ag", "2a", 0.1449, 0, 0.4839], ["Ga", "2a", 0.5718, 0, 0.742], ["Al", "2a", 0.7416, 0, 0.2421]]}}, "notes_on_the_results": {"notes": ["DFT reaches this structure both by itself and after a learned potential has taken the relaxation's first steps. No distortion of lower symmetry was looked for, except any that an order of spins or orbitals brings, so the crystal may be unstable against one.", "The crystal's relaxation began in space group Cm with 4 atoms in the primitive cell, and ended within 0.03 Å of the higher symmetry of space group R3m.", "Another structure of this formula, one from Alexandria in space group Pmm2, lies 19 meV per atom below the crystal. That structure has a formation energy of −0.005 eV per atom and 16.6 Å³ per atom, and is listed with 4 atoms in its primitive cell. On its own mesh of k-points, that structure's gap is zero in r²SCAN.", "No lower state came from starting with parallel spins."]}, "run_times": {"relaxation_and_ground_state": ["The learned potential PET-MAD, first guess at the structure, which DFT may not use (4 atoms): 17 s on 4 vCPUs (Intel Xeon).", "r²SCAN single point, 5 runs (4 atoms): from 7 s (576 k-points, light settings) to 19 s (576 k-points, spin-polarised, light settings) on 4 vCPUs (Intel Xeon), summing to 57 s.", "r²SCAN relaxation, 2 runs (4 atoms): 14 s (588 k-points, 12 steps) and 47 s (3,174 k-points, 9 steps) on 16 vCPUs.", "r²SCAN relaxation (4 atoms, 200 k-points, 4 steps): 16 s on 4 vCPUs (Intel Xeon).", "r²SCAN single point with band energies (4 atoms, 676 k-points, bands at 772 k-points): 9 s on 16 vCPUs (AMD EPYC).", "Together these used 25 vCPU-minutes."]}}